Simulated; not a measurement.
{"formula": "CrFeP2", "space_group": "Pmc2_1", "property": "magnetic moments under pressure", "method": {"name": "r²SCAN, from cells of slightly less and more volume with the shape and atoms relaxed, at 0 K", "program": "dft", "known_error": "In our tests of r²SCAN on three strongly magnetic metals, the net moment's fall with pressure was within 12% of the measured one in two of them, but three times too small in YFe₂, and in 29 crystals whose d ln m/d ln V was 1 or more, another meta-GGA found no magnetic order in half, and typically differed by a factor of two in the rest."}, "notes": ["The remaining notes are on the crystal's structure and ground state.", "r²SCAN puts the magnetic metals Cr, Fe and Co too low in energy beside many of their compounds, so one that has been made can seem unstable, most of all where that element is among its competing phases.", "r²SCAN can give a metal moments that are too large, or that the real one lacks, and can choose the wrong order."], "structure": {"cell": {"a": 3.062, "b": 5.92, "c": 5.298}, "sites": [["Cr", "2a", 0, 0.0483, 0], ["Fe", "2b", 0.5, 0.4465, 0.0116], ["P", "2a", 0, 0.3234, 0.3158], ["P", "2b", 0.5, 0.1921, 0.6941]], "relaxed_in": "r²SCAN", "starting_structure": "a calculated one from the Materials Project"}, "values": {"log_moment_slope_with_log_volume": 2.56, "hydrostatic_bulk_modulus_GPa": 145}, "ground_state": {"method": "r²SCAN", "program": "dft", "energy_above_hull_meV_per_atom": 40, "magnetic_order": "antiferromagnetic"}, "notes_on_the_results": {"notes": ["With 2% less and more volume (steps of 0.02 in ln V), and the shape and atoms relaxed, in the same magnetic order, the pressure changes by +3.11 and −2.68 GPa, which is a bulk modulus of 145 GPa. Each 1% of volume changes a by 0.46%, b by 0.25% and c by 0.29%.", "The integral of the spin density's size, which is 0.89 μB per atom, changes by −4.93% when squeezed and by +5.30% when stretched, so d ln m/d ln V is 2.56."]}, "run_times": {"this_property": ["r²SCAN relaxation in a fixed cell, 6 runs (16 atoms, 462 k-points, spin-polarised): from 49 s (2 steps) to 84 s (4 steps) on 16 vCPUs (Intel Xeon), summing to 6.8 min."]}}